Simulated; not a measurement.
{"formula": "Ra2HgO2Br2", "space_group": "C2/m", "property": "relaxed structure and formation energy", "method": {"name": "r²SCAN+rVV10", "program": "dft", "known_error": "On compounds with a large volume per atom in our tests, it missed measured formation enthalpies by 0.06 eV per atom and volumes by 1.7% on average."}, "notes": ["A learned potential took the relaxation's first steps, and DFT finished it. No distortion of lower symmetry was looked for, except any that an order of spins or orbitals brings, so the crystal may be unstable against one.", "The values with spin–orbit coupling rest on a further run, with no atom moved. All the others leave it out.", "The hull is built from a list of measured and predicted phases of these elements, in the same method. Most of those were relaxed by a learned potential and then loosely by DFT, which in a few left the potential's cell as it was.", "Our list of phases has no other structure of this formula, so none was compared.", "Nearly all the compounds of Ra from which the hull is built are copies of like elements' compounds, so a missing competing phase is likelier than usual.", "Radium has no stable isotope, so this crystal is radioactive.", "The gap in r²SCAN+rVV10 is typically 20 to 30% too narrow, by our tests."], "structure": {"cell": {"a": 12.27, "b": 4.371, "c": 8.486, "beta": 121.69}, "sites": [["Ra", "4i", 0.1919, 0, 0.754], ["Hg", "2a", 0, 0, 0], ["O", "4i", 0.1809, 0, 0.0635], ["Br", "4i", 0.4272, 0, 0.6424]], "relaxed_in": "r²SCAN+rVV10", "before_relaxation": {"source": "a guess, made by putting other elements into another crystal's structure, with its cell estimated from like compounds, by learned potentials and a fit to DFT's volumes", "space_group": "C2/m", "cell": {"a": 12.3, "b": 4.394, "c": 8.683, "beta": 119.91}, "sites": [["Ra", "4i", 0.1961, 0, 0.7623], ["Hg", "2a", 0, 0, 0], ["O", "4i", 0.1831, 0, 0.0618], ["Br", "4i", 0.4249, 0, 0.64]]}}, "values": {"formation_energy_eV_per_atom": -2.144, "energy_above_hull_meV_per_atom": 0, "cohesive_energy_eV_per_atom": 3.97, "band_gap_eV": 3.57, "gap_is_direct": false, "least_direct_gap_eV": 3.92, "density_g_per_cm3": 7.24, "volume_Å3_per_atom": 27.66, "magnetic_order": "none", "formation_energy_with_spin_orbit_eV_per_atom": -2.147, "band_gap_with_spin_orbit_eV": 3.51, "least_direct_gap_with_spin_orbit_eV": 3.85, "dimensions_of_bonding": 3, "is_polar": false, "nearest_neighbours_Å": {"Hg–O": 1.99, "Ra–O": 2.66, "Hg–Br": 3.46}, "neighbours": {"Ra": "3 O (2 at 2.66 and 1 at 2.70 Å) and 5 Br (1 at 3.48, 2 at 3.60 and 2 at 3.61 Å)", "Hg": "2 O at 1.99 Å (180° apart) and 4 Br at 3.46 Å", "O": "1 Hg at 1.99 Å and 3 Ra (2 at 2.66 and 1 at 2.70 Å)", "Br": "2 Hg at 3.46 Å and 5 Ra (1 at 3.48, 2 at 3.60 and 2 at 3.61 Å)"}, "shortest_distances_of_other_pairs_Å": {"Ra–Hg": 3.88}, "lowest_mixture_of_other_formulas": [{"formula": "Ra4OBr6", "space_group": "P6_3mc", "share_of_atoms": 0.524, "formation_energy_eV_per_atom": -2.592, "structure_is_by_analogy": true}, {"formula": "RaHgO2", "space_group": "R-3m", "share_of_atoms": 0.381, "formation_energy_eV_per_atom": -1.695, "structure_is_by_analogy": true}, {"formula": "HgO", "space_group": "Pnma", "share_of_atoms": 0.095, "formation_energy_eV_per_atom": -0.448, "structure_is_from": "the Materials Project"}], "energy_above_that_mixture_meV_per_atom": -98}, "notes_on_the_results": {"notes": ["Through its 3 O and 5 Br, Ra shares faces with 3 Ra and 1 Hg, edges with 6 Ra and 3 Hg, and corners with 4 Ra and 4 Hg. Through its 2 O and 4 Br, Hg shares faces with 2 Ra, edges with 6 Ra and 2 Hg, and corners with 8 Ra.", "The formation energy is relative to bcc Ra, solid Hg, O₂ molecules and solid Br₂.", "The relaxed crystal is itself among the listed phases, one built by analogy with a form of Ba₂HgO₂Br₂.", "No moments survive from a start with parallel spins.", "The band gap is indirect, from the zone-boundary point k = (0.5, 0.5, −0.5) to Γ. The least direct gap lies at Γ. Here k is in the reciprocal axes of the conventional cell."]}, "run_times": {"relaxation_and_ground_state": ["The learned potential PET-MAD, first guess at the structure, which DFT may not use (7 atoms): 12 s on 4 vCPUs (AMD EPYC).", "r²SCAN+rVV10 single point, 3 runs (7 atoms): from 22 s (36 k-points) to 77 s (60 k-points, spin-polarised) on 4 vCPUs (Intel Xeon), summing to 2.4 min.", "r²SCAN+rVV10 relaxation (7 atoms, 60 k-points, 6 steps): 2.2 min on 4 vCPUs (Intel Xeon).", "r²SCAN+rVV10 single point with band energies (7 atoms, 60 k-points, bands at 106 k-points): 25 s on 16 vCPUs (Intel Xeon).", "r²SCAN+rVV10 single point with band energies, 2 runs (7 atoms, 60 k-points): 26 s (bands at 15 k-points) and 29 s (bands at 50 k-points) on 4 vCPUs (Intel Xeon).", "r²SCAN+rVV10+SOC single point with band energies (7 atoms, 36 k-points, bands at 11 k-points): 44 s on 16 vCPUs (Intel Xeon).", "Together these used 41 vCPU-minutes."]}}